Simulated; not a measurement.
{"title": "Dissociative adsorption, on bare TiN(100): InMe₃ dissociates at its bond to Me", "sort": "dissociative adsorption", "process": "Steps of this sort occur in chemical vapour and atomic layer deposition. These molecules and this surface are one of many combinations that were calculated for comparison, and need not be a working process.", "equation": "InMe₃ → InMe₂* + Me*", "notation": "A star marks what is bound to the surface. Me is methyl.", "surface": "bare TiN(100)", "molecules": ["InMe₃, trimethylindium (TMIn)"], "series": [{"series": "on several surfaces: InMe₃ dissociates at its bond to Me", "what_changes": "the surface", "here": "bare TiN(100)"}, {"series": "on bare TiN(100): MMe₃ dissociates at its bond to Me", "what_changes": "the central atom M", "here": "In"}, {"series": "on bare TiN(100): InMe₃ loses one Me after another, the first as it arrives from the gas", "what_changes": "the number of ligands already lost", "here": 0}], "method": {"slab": "The slab was cut from the bulk crystal, with 4 atomic layers. The lowest 2 are held at the bulk's places. The cell has r²SCAN+rVV10's own lattice constants. For this record DFT relaxed all but the 52 held atoms of the slab's 104 (Ti₅₂N₅₂), in a periodic cell of 10.77 by 10.77 Å at 90° (1.16 nm²) that is 25 Å high.", "dft": "Plane-wave PAW DFT in our DFT code, with a cutoff of 510 eV (around which the plane waves fade out), a 3×3 mesh of k-points centred on Γ, Gaussian smearing of 0.2 eV and a dipole correction. Each gas is one molecule in a box, at the same cutoff. Structures were converged on r²SCAN+rVV10's own forces, to 0.03 eV/Å unless a doubt says otherwise, by our optimiser, in which a learned potential only chooses the next point. Each energy is then a single point with a search for lower electronic states, magnetic ones included. The values in rev-vdW-DF2 and RPBE are such single points on r²SCAN+rVV10's structures, and not those methods' own minima or saddles. RPBE has no dispersion term, so can put a state that dispersion binds, as it does a large adsorbed molecule, far too high.", "search": "Paths were searched with the potential PET-MAD (PET-MAD-S 1.6, learned from r²SCAN without spin), with D3(BJ) added. From 6 choices of reacting atoms it relaxed 212 poses with the bonds half made, tried to climb from 32 of them to saddles, and drove the bonds from 20 other starts, and found 28 paths, repeats included. The choices were of these sorts: with the molecule's In brought to an N atom bonded to five Ti, and its C to a Ti atom bonded to five N; over one Ti atom; with the molecule's In brought to a Ti atom bonded to five N, and its C to a Ti atom bonded to five N. A second learned potential made 143 further searches for saddles and relaxed 200 poses of the adsorbed gas. The path that is given began as the second potential's proposal. 8 of the lowest paths were then tried in DFT. The record gives one that runs downhill from the gas if there is one, and otherwise the lowest, preferring those without side reactions. Each saddle has a negative curvature in DFT, and was followed down on both sides. A lower path, or another reaction altogether, may exist. Any barrier between the gas and the path's start wasn't searched for in DFT.", "zero_point_terms": "They are harmonic, from the vibrations of 17 atoms at and around the reacting bonds, with all the others held. Each is for r²SCAN+rVV10's own states, and needn't suit a method whose value is between others. None is given for a value whose free molecule isn't wholly among those atoms.", "warnings": "The optimiser's points go through the program's interface for dynamics, which can warn of a trajectory's energy whenever the search jumps to an unrelated structure. A real change of electronic state at a given structure shows against its single point, and is then listed as a doubt."}, "known_errors": ["This sort of step missed our check against measurements. Against 10 barriers from the gas to the dissociation of H₂, CH₄ and NH₃ on elemental metals, derived from experiments, r²SCAN+rVV10 was off by 0.34 eV on average (55% of their mean size), and too low in 9. Of 24 differences over 0.3 eV between those cases, r²SCAN+rVV10 had the right sign in 24, and was off by 0.26 eV (35%) on average. Most of the references are for a rigid face, where ours relaxes. That of H₂ on Ru is on the way in from the gas, where ours is a later saddle. No precursor was checked.", "In 97 random steps of this kind, searched with one potential, a second search with twice the tries found a path more than 0.1 eV lower, or one with no barrier, in 16, where barriers averaged 0.9 eV. Three slower ones hadn't ended, and neither search can find a mechanism that wasn't among its routes.", "On our structures, mostly of non-metals, VASP's single points repeated 133 of r²SCAN+rVV10's barriers to 0.008 eV on average (1% of their mean size), and 159 reaction energies to 0.012 eV (1%). A finer k-mesh moved such values by under 0.01 eV on average (under 1%), and by 0.17 eV at most.", "Reactions weren't tested so.", "Energies are electronic ones, extrapolated to no smearing, with no zero-point, thermal or entropy terms and no spin–orbit coupling. They hold for this slab and coverage, and the slab's size wasn't varied for this case."], "doubts": ["Some of these results are doubtful; see the notes after them."], "reacting_bonds": {"site_and_mechanism": "with the molecule's In brought to a Ti atom bonded to five N, and its C to a Ti atom bonded to five N", "bonds_to_break": ["In105–C106"], "pairs_that_the_search_drew_together": ["In105–Ti82", "C106–Ti86"]}, "outcome": "One saddle was found on the path.", "values": [{"quantity": "barrier", "definition": "The energy of the saddle less that of the path's start.", "eV": {"r²SCAN+rVV10": 0.63, "rev-vdW-DF2": 0.63, "RPBE": 0.7}, "agreement": "The slab's 2 methods with dispersion span 0.00 eV, or 0% of r²SCAN+rVV10's value.", "zero_point_term_to_add_eV": {"r²SCAN+rVV10": -0.03}}, {"quantity": "saddle's energy from the gas", "definition": "The energy of the saddle less that of the reactants apart. It's negative where the saddle lies below the gas's level.", "eV": {"rev-vdW-DF2": -0.5, "RPBE": 0.87}}, {"quantity": "reverse barrier", "definition": "The energy of the saddle less that of the path's end.", "eV": {"r²SCAN+rVV10": 0.1, "rev-vdW-DF2": 0.06, "RPBE": 0.11}, "agreement": "The slab's 2 methods with dispersion span 0.04 eV.", "zero_point_term_to_add_eV": {"r²SCAN+rVV10": 0.0}}, {"quantity": "largest rise", "definition": "Each method's own largest rise from one state to a later one, between the reactants and the products, among the states that it calculated. In r²SCAN+rVV10 it's from the path's start to the saddle.", "eV": {"r²SCAN+rVV10": 0.63, "rev-vdW-DF2": 0.63, "RPBE": 0.87}, "agreement": "The slab's 2 methods with dispersion span 0.00 eV, or 0% of r²SCAN+rVV10's value.", "zero_point_term_to_add_eV": {"r²SCAN+rVV10": -0.03}}, {"quantity": "adsorption energy", "definition": "The energy of the path's start less that of the reactants apart. It's negative where the gas binds, before it reacts. Only places near the reacting sites were searched.", "eV": {"r²SCAN+rVV10": -1.48, "rev-vdW-DF2": -1.13, "RPBE": 0.17}, "agreement": "The slab's 2 methods with dispersion agree on the sign, and span 0.35 eV, or 24% of r²SCAN+rVV10's value. RPBE, without dispersion, has the opposite sign to r²SCAN+rVV10."}, {"quantity": "reaction energy", "definition": "The energy of the path's end less that of the reactants apart. It's negative where the step releases energy. The product is the minimum in which this path ends, and may not be the lowest.", "eV": {"rev-vdW-DF2": -0.56, "RPBE": 0.76}}, {"quantity": "reaction energy to the lowest product found", "definition": "The same equation's energy, to the lowest product found, which DFT relaxed from a like state that this or another case had reached on the same face. This case's series take this value. In it Ti82 is bonded to N69, N95, N104, N94 and N103; Ti86 is bonded to N94, N99, N93, N95, C110 and N73; In105 is bonded to C114, C106 and N103; C110 is bonded to H113, H111, H112 and Ti86.", "eV": {"r²SCAN+rVV10": -1.31, "RPBE": 0.67}}], "rate_constants": {"about": "log₁₀ of rates in s⁻¹ over one saddle at one site, by harmonic transition-state theory. Each takes its method's energies, and r²SCAN+rVV10's quantum vibrations of the atoms that the zero-point terms cover, with those under 50 cm⁻¹ raised to that. The spread is that of the methods with dispersion. It isn't the whole error, since tunnelling, other paths, anharmonic motion and the other atoms' entropy are left out. None is given where a barrier is too low for the theory, or from a molecule that the method binds by under 3kT. They haven't been checked against measurements, and aren't rates of growth or etching.", "tables": [{"of": "From the path's start over the saddle. The molecule can desorb instead, so this doesn't rank gases by how readily they react.", "rates": [{"celsius": 100, "log10_per_second": {"r²SCAN+rVV10": 4.4, "rev-vdW-DF2": 4.3, "RPBE": null}, "spread_in_decades": 0.1}, {"celsius": 200, "log10_per_second": {"r²SCAN+rVV10": 6.1, "rev-vdW-DF2": 6.1, "RPBE": null}, "spread_in_decades": 0.0}, {"celsius": 300, "log10_per_second": {"r²SCAN+rVV10": 7.3, "rev-vdW-DF2": 7.2, "RPBE": null}, "spread_in_decades": 0.1}, {"celsius": 400, "log10_per_second": {"r²SCAN+rVV10": 8.1, "rev-vdW-DF2": 8.0, "RPBE": null}, "spread_in_decades": 0.1}]}, {"of": "Backwards from the path's end over the saddle.", "rates": [{"celsius": 100, "log10_per_second": {"r²SCAN+rVV10": 11.0, "rev-vdW-DF2": 11.5, "RPBE": 10.8}, "spread_in_decades": 0.5}, {"celsius": 200, "log10_per_second": {"r²SCAN+rVV10": 11.3, "rev-vdW-DF2": 11.7, "RPBE": 11.1}, "spread_in_decades": 0.4}, {"celsius": 300, "log10_per_second": {"r²SCAN+rVV10": 11.5, "rev-vdW-DF2": 11.8, "RPBE": 11.3}, "spread_in_decades": 0.3}, {"celsius": 400, "log10_per_second": {"r²SCAN+rVV10": 11.6, "rev-vdW-DF2": 11.9, "RPBE": 11.5}, "spread_in_decades": 0.3}]}]}, "states": {"about": "All of these are r²SCAN+rVV10's, unless a key names another method. An atom's number is its place in the cell, and a bonded neighbour is any atom within about 1.3 times the sum of the covalent radii, which at a saddle can be a mere contact. Energies count from the surface before the step, with any arriving gas far away. An imaginary wavenumber is from DFT's curvature along a direction that the optimiser's model gave, so its size is a lower limit. Stiff vibrations are the harmonic ones above 1300 cm⁻¹, of the atoms around the reacting bonds alone. Atoms' moments are Hirshfeld's. Where a molecule has no bound empty level, its LUMO is a state of its box. A d band's centre is taken from 10 eV below the Fermi level to 5 eV above. The dipole is the whole cell's, and is positive where its positive end is on top.", "in_order": [{"state": "the surface before the step", "is": "a minimum", "bonded_neighbours_Å": {"Ti82": "N69 2.00, N104 2.12, N95 2.12, N103 2.12, N94 2.12", "Ti86": "N73 2.00, N93 2.12, N94 2.12, N95 2.12, N99 2.12"}, "bader_charges_e": {"Ti82": 1.84, "Ti86": 1.84}, "work_function_eV": 2.79, "d_band_centres_from_the_fermi_level_eV": {"Ti82": 0.6, "Ti86": 0.6}, "dipole_e_Å": -0.14}, {"state": "the arriving gas", "is": "a molecule of InC₃H₉", "lengths_Å": {"In105–C106": 2.17}, "stiff_vibrations_per_cm": [1450, 1453, 3032, 3106, 3128], "bonded_neighbours_Å": {"In105": "C106 2.17, C110 2.17, C114 2.17", "C106": "H109 1.09, H108 1.09, H107 1.09, In105 2.17"}, "bader_charges_e": {"In105": 1.23, "C106": -0.38}, "homo_lumo_gap_eV": {"r²SCAN+rVV10": 4.75}}, {"state": "the path's start", "is": "a minimum", "energy_eV": -1.48, "lengths_Å": {"In105–C106": 2.22, "In105–Ti82": 3.27, "C106–Ti86": 2.83}, "stiff_vibrations_per_cm": [1438, 1457, 3004, 3069, 3101], "bonded_neighbours_Å": {"Ti82": "N69 2.03, N103 2.08, N104 2.11, N94 2.14, N95 2.17", "Ti86": "N73 2.05, N93 2.08, N94 2.12, N99 2.13, N95 2.18", "In105": "C114 2.19, C110 2.20, C106 2.22, N95 2.33", "C106": "H108 1.09, H109 1.09, H107 1.10, In105 2.22"}, "bader_charges_e": {"Ti82": 1.84, "Ti86": 1.84, "In105": 1.25, "C106": -0.45, "sum over the atoms from the gas": -0.14}, "work_function_eV": 2.97, "dipole_e_Å": -0.27, "other_bonds_since_the_reactants": "N95–In105 formed"}, {"state": "the saddle", "is": "a saddle", "lengths_Å": {"In105–C106": 2.87, "In105–Ti82": 3.27, "C106–Ti86": 2.26}, "imaginary_wavenumber_per_cm": 71, "stiff_vibrations_per_cm": [1437, 1460, 2982, 3036, 3065], "bonded_neighbours_Å": {"Ti82": "N69 2.01, N103 2.07, N94 2.12, N104 2.13, N95 2.17", "Ti86": "N95 2.10, N94 2.12, N93 2.12, N99 2.14, N73 2.22, C106 2.26", "In105": "C114 2.18, C110 2.19, N95 2.30", "C106": "H108 1.10, H107 1.10, H109 1.10, Ti86 2.26"}, "bader_charges_e": {"Ti82": 1.84, "Ti86": 1.94, "In105": 1.01, "C106": -0.47, "sum over the atoms from the gas": -0.37}, "moments_muB": {"cell": 0.66, "Ti82": 0.01, "Ti86": -0.02, "In105": 0.18, "C106": 0.0}, "work_function_eV": 3.14, "dipole_e_Å": -0.38, "other_bonds_since_the_reactants": "N95–In105 formed"}, {"state": "the path's end", "is": "a minimum", "lengths_Å": {"In105–C106": 3.51, "In105–Ti82": 3.38, "C106–Ti86": 2.18}, "stiff_vibrations_per_cm": [1416, 1426, 2971, 3032, 3108], "bonded_neighbours_Å": {"Ti82": "N69 2.03, N103 2.10, N94 2.11, N104 2.13, N95 2.14", "Ti86": "N93 2.11, N94 2.12, N95 2.12, N99 2.14, N73 2.27, C106 2.18", "In105": "C114 2.22, C110 2.23, N95 2.54", "C106": "H107 1.09, H109 1.10, H108 1.10, Ti86 2.18"}, "bader_charges_e": {"Ti82": 1.86, "Ti86": 1.96, "In105": 0.7, "C106": -0.4, "sum over the atoms from the gas": -0.75}, "work_function_eV": 3.57, "dipole_e_Å": -0.66, "other_bonds_since_the_reactants": "N95–In105 formed"}]}, "structures": {"about": "Positions in Å of the reacting groups and the atoms that hold them, with the vacuum along +z. The slab is periodic in its plane, so two bonded atoms may be printed a cell apart. The minima and saddles are r²SCAN+rVV10's.", "the path's start": "N69 9.94 4.14 10.25; N73 12.43 2.49 10.25; Ti82 9.90 4.15 12.27; Ti86 12.44 2.43 12.29; N93 12.85 0.40 12.36; N94 10.35 2.06 12.39; N95 12.01 4.57 12.44; N99 14.51 2.90 12.38; N103 7.86 3.73 12.39; N104 9.52 6.22 12.37; In105 12.02 4.30 14.75; C106 12.65 2.21 15.10; H107 12.10 1.99 16.02; H108 13.72 2.20 15.33; H109 12.45 1.36 14.44; C110 9.90 4.63 15.24; H111 9.64 5.69 15.27; H112 9.77 4.20 16.24; H113 9.16 4.12 14.61; C114 13.65 5.65 15.35; H115 13.42 6.71 15.20; H116 13.83 5.47 16.41; H117 14.59 5.43 14.83", "the saddle": "N69 9.95 4.15 10.25; N73 12.43 2.49 10.25; Ti82 9.89 4.13 12.26; Ti86 12.42 2.47 12.48; N93 12.85 0.40 12.33; N94 10.34 2.07 12.37; N95 12.02 4.53 12.42; N99 14.52 2.90 12.36; N103 7.86 3.73 12.39; N104 9.51 6.23 12.37; In105 11.92 4.99 14.67; C106 12.50 2.18 14.71; H107 11.80 2.56 15.46; H108 13.51 2.34 15.10; H109 12.34 1.09 14.74; C110 9.92 4.45 15.38; H111 9.27 5.32 15.40; H112 10.01 4.03 16.38; H113 9.47 3.67 14.75; C114 13.96 5.12 15.44; H115 14.24 6.16 15.60; H116 14.01 4.57 16.38; H117 14.68 4.66 14.75", "the path's end": "N69 9.95 4.15 10.26; N73 12.43 2.49 10.25; Ti82 9.92 4.14 12.29; Ti86 12.42 2.45 12.52; N93 12.85 0.39 12.31; N94 10.35 2.07 12.36; N95 12.02 4.53 12.41; N99 14.51 2.90 12.36; N103 7.87 3.73 12.39; N104 9.51 6.23 12.35; In105 11.81 5.44 14.76; C106 12.50 2.00 14.65; H107 12.14 2.77 15.34; H108 13.53 1.77 14.94; H109 11.90 1.10 14.85; C110 10.01 4.28 15.37; H111 9.14 4.93 15.44; H112 10.19 3.81 16.34; H113 9.78 3.45 14.69; C114 13.86 4.96 15.47; H115 14.43 5.87 15.65; H116 13.83 4.36 16.38; H117 14.41 4.35 14.74"}, "notes_on_the_results": {"doubts": ["The single point of the saddle has a force of 0.12 eV/Å, where the run that made its structure had 0.01. That run had no spin, and the single point has moments."]}, "run_times": ["search for the step's paths with the learned potential PET-MAD and D3(BJ) (117 atoms): 3,365 s on 16 vCPUs (Intel Xeon).", "first guesses at the step's saddles with the learned potential PET-MAD and D3(BJ) (117 atoms): 278 s on 16 vCPUs (Intel Xeon).", "searches for saddles and their ends with a learned potential, and not DFT, 3 runs (117 atoms): 21 to 121 s each on one shared H100.", "turning groups about their bonds, with no energies: 3 s on 4 vCPUs (AMD EPYC).", "relaxations with a learned potential, and not DFT, 2 runs (117 atoms): 23 to 50 s each on one shared H100.", "checks of the proposed structures with the learned potential PET-MAD and D3(BJ), 2 runs (117 atoms): 16 to 147 s each on 8 vCPUs (AMD EPYC).", "r²SCAN+rVV10 relaxation in our DFT code, with the learned potential PET-MAD choosing the steps, 9 runs (104 to 117 atoms): 149 to 1,334 s each on 16 vCPUs (AMD EPYC, Intel Xeon).", "r²SCAN+rVV10 single point in our DFT code, with a search for lower electronic states, 12 runs (104 to 117 atoms): 597 to 2,707 s each on 16 vCPUs (AMD EPYC, Intel Xeon, Intel Xeon 6975P-C).", "r²SCAN+rVV10 relaxation of a molecule in our DFT code, with the learned potential PET-MAD choosing the steps (13 atoms): 16 s on 8 vCPUs (AMD EPYC).", "r²SCAN+rVV10 single point of a molecule in our DFT code, with a search for lower electronic states (13 atoms): 22 s on 8 vCPUs (AMD EPYC).", "r²SCAN+rVV10 search for saddles and their ends in our DFT code, with the learned potential PET-MAD choosing the steps (117 atoms): 4,182 s on 16 vCPUs (AMD EPYC).", "search for the lowest product with the learned potential PET-MAD and D3(BJ) (117 atoms): 451 s on 16 vCPUs (AMD EPYC).", "rev-vdW-DF2 single point in our DFT code, with a search for lower electronic states, 2 runs (104 to 117 atoms): 326 to 604 s each on 16 vCPUs (AMD EPYC).", "RPBE single point in our DFT code, with a search for lower electronic states, 2 runs (104 to 117 atoms): 362 to 472 s each on 16 vCPUs (AMD EPYC).", "rev-vdW-DF2 single point of a molecule in our DFT code, with a search for lower electronic states (13 atoms): 30 s on 8 vCPUs (AMD EPYC).", "RPBE single point of a molecule in our DFT code, with a search for lower electronic states (13 atoms): 18 s on 8 vCPUs (AMD EPYC).", "rev-vdW-DF2 single points on 3 structures in our DFT code, with a search for lower electronic states (117 atoms): 1,074 s on 32 vCPUs (AMD EPYC 9755).", "RPBE single points on 3 structures in our DFT code, with a search for lower electronic states (117 atoms): 1,074 s on 32 vCPUs (AMD EPYC 9755).", "r²SCAN+rVV10 force constants by finite differences in our DFT code, 4 runs (104 to 117 atoms): 3,735 to 4,794 s each on 16 vCPUs (AMD EPYC, Intel Xeon).", "r²SCAN+rVV10 force constants by finite differences in our DFT code (13 atoms): 259 s on 8 vCPUs (Intel Xeon)."]}